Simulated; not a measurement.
{"formula": "LaZnNiFeO6", "space_group": "Cm", "property": "plasma frequency and Fermi velocity", "method": {"name": "r²SCAN+U (U = 2.4 eV on Ni and 2.5 eV on Fe)", "program": "The DFT code and BoltzTraP2 26.3.1", "known_error": "In our tests on 28 metals, its plasma frequencies missed the measured ones by 13% in the median and were mostly too high, most of all in the magnets Fe and FeSn, at 1.7 and 2.6 times the measured."}, "notes": ["BoltzTraP2 interpolated the bands from 1386 irreducible k-points. The sums over the Fermi surface are at 300 K, without spin–orbit coupling. The plasma frequency is Drude's, unscreened. All electrons are taken to have one mean free path λ, which isn't calculated. Correlations that make electrons heavier are left out.", "These figures depend on the U, and this method can leave a real Mott insulator metallic.", "These are the figures of the magnetic order that is given, and can change much with that order.", "The remaining notes are on the crystal's structure and ground state.", "r²SCAN+U can choose the wrong magnetic order, or give one to a crystal that really has none."], "caution": "Some of these results are doubtful; see the notes after them.", "structure": {"cell": {"a": 9.097, "b": 5.451, "c": 5.232, "beta": 124.93}, "sites": [["La", "2a", 0, 0, 0], ["Zn", "2a", 0.4987, 0, 0.4589], ["Ni", "2a", 0.2511, 0, 0.7406], ["Fe", "2a", 0.7483, 0, 0.2402], ["O", "2a", 0.507, 0, 0.8578], ["O", "2a", 0.991, 0, 0.5533], ["O", "4b", 0.1905, 0.2768, 0.4499], ["O", "4b", 0.3034, 0.2325, 0.0764]], "relaxed_in": "r²SCAN+U (U = 2.4 eV on Ni and 2.5 eV on Fe)", "starting_structure": "a calculated one from the Alexandria database"}, "values": {"plasma_frequency_eV": 0.64, "rms_fermi_velocity_1e5_m_per_s": 2.04, "resistivity_times_mean_free_path_1e-16_ohm_m2": 265, "lowest_plasma_frequency_eV": 0.41, "highest_plasma_frequency_eV": 0.73, "resistivity_times_mean_free_path_along_best_axis_1e-16_ohm_m2": 208, "resistivity_times_mean_free_path_along_worst_axis_1e-16_ohm_m2": 540, "spin_polarisation_of_current_percent": 100}, "ground_state": {"method": "r²SCAN+U", "program": "dft", "energy_above_hull_meV_per_atom": 132, "magnetic_order": "ferromagnetic"}, "notes_on_the_results": {"notes": ["The plasma frequency is 0.73 eV along c, 0.72 along b and 0.41 normal to the bc plane, with a root mean square of 0.64.", "The resistivity times λ is 208 × 10⁻¹⁶ Ω m² along b, 215 along c and 540 normal to the bc plane, with a harmonic mean of 265.", "The mean plasma frequency is 0.64 eV for the majority spin and 0.00 eV for the minority spin, which add in squares. In these sums the two spins have 0.04 and 0.00 states per eV and atom. With one relaxation time, the current's spin polarisation is 100%, in favour of the majority spin.", "In this method it has few carriers, whose number rests on a slight overlap of the bands, so these figures are only rough.", "The remaining notes are on the crystal's structure and ground state.", "The crystal's relaxation began in space group Pc with 20 atoms in the primitive cell, and ended within 0.03 Å of the higher symmetry of space group Cm.", "The crystal comes out as a metal with its U, which suits insulators: a U favours moments, and an order of charges or orbitals that would open a gap can be missed."]}, "run_times": {"this_property": ["r²SCAN+U single point with band energies, 6 runs (10 atoms, 800 k-points, spin-polarised): from 32 s (bands at 205 k-points) to 65 s (bands at 531 k-points) on 16 vCPUs (AMD EPYC), summing to 5.2 min.", "BoltzTraP2, band interpolation and Boltzmann transport, 3 runs (10 atoms, 3 bands): from 4 s (205 irreducible k-points) to 11 s (1,386 irreducible k-points) on 4 vCPUs, summing to 20 s.", "Together these used 84 vCPU-minutes."]}}